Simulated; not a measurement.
{"fragment": "CHOH", "formula": "CH2O", "face": "ZrSi₂(021)", "about": "Part of a network of reactions for the thermal atomic layer deposition of ZrSi2 on itself. The slab was cut from the crystal at rev-vdW-DF2's lattice (a = 3.698, b = 14.789, c = 3.674 Å), and is 8.9 Å thick, with its lowest 56% of atoms held and Si outermost. In rev-vdW-DF2 it had the lowest surface energy, by only 2.8%, of 36 endings of 9 low-index faces that aren't polar, each in its smallest cell, at chemical potentials midway between those of the film's equilibria with its two neighbouring solids. In rev-vdW-DF2's tests of this slab with Cl, CO and an adatom, a finer k-mesh than the energies' moved an energy of adsorption by up to 0.02 eV (1.3%), a wider cell (where the site was the same) by 0.03 eV (2.3%), and more held layers by 0.10 eV (7.1%), where the percentages are of those energies' mean size. By rev-vdW-DF2's static energies this ending would take up more Si even at the film's Si-poor limit, so a lone fragment here binds to a face that would probably be partly covered.", "method": "Plane-wave PAW DFT. rev-vdW-DF2 made the structures and vibrations, from starts that learned potentials proposed, and r²SCAN+rVV10, optB88-vdW and RPBE are single points on those structures. optB88-vdW is close kin to rev-vdW-DF2, so their agreement shows little, and RPBE has no dispersion, so it binds large fragments too weakly. A star marks what is adsorbed. Each fragment is alone in its cell on a clean face, where a film that grows is crowded and rough. Energies are electronic, with no zero-point energy unless they say so. The slab is Zr18Si36, with its lowest 30 atoms held, in a cell of 0.92 nm² by 25 Å, with a dipole correction. Its k-mesh is 2×2 shifted for structures and 3×3 for energies, which are extrapolated from a Gaussian smearing of 0.2 eV. Each energy had a search for lower electronic states. rev-vdW-DF2's also tested for a magnet, and the other methods have spin only where it found one. Free molecules and solids were relaxed in rev-vdW-DF2 too, in cells and meshes of their own, and each method has one cutoff for them and the slab. Atoms count as bonded within 1.22 times the sum of their covalent radii plus 0.1 Å, and hollows of different stacking aren't told apart. Wavenumbers are with the slab held still, so by the reduced mass the stretch of a bond to one of its atoms is too low, by up to about half where that atom is much the lighter.", "search": "The learned potential PET-MAD relaxed 40 starts, which were made by docking it at random sites. It then tried 16 changes to the lowest. Another learned potential relaxed 96 more starts. DFT relaxed 5 of the proposed structures.", "known_errors": ["Against 9 binding energies of H, O and small molecules on Ru, Rh and Ir, derived from measurements, the mean absolute error was 0.33 eV (29% of the mean size) in rev-vdW-DF2, 0.49 (43%) in r²SCAN+rVV10, 0.33 (29%) in optB88-vdW and 0.29 (25%) in RPBE. In rev-vdW-DF2, all of them were too strong. RPBE's error is mostly that of NH₃ and two alkanes, which it binds too weakly or not at all. In rev-vdW-DF2, 7 differences between them of over 0.2 eV (0.61 on average) were 25% off, and 100% had the right sign. So rev-vdW-DF2 missed our pass mark (0.2 eV and 25%, with differences under 50% off and 85% right in sign). Trends between faces are barely tested. No measured case had a halogen, a precursor or a large ligand, or was on Mo or a compound.", "A random 75 early fragments were searched again, about three times as hard and from another seed. In rev-vdW-DF2 that found a state over 0.1 eV lower (3% of a mean formation energy) in 6 of them, by at most 0.8 eV. The larger ones among them had had about 50 to 65 starts on PET-MAD, where later ones have 112."], "formation_energy_eV": {"reaction": "CH4(g) + H2O(g) → CHOH* + 2 H2(g)", "rev-vdW-DF2": 1.28, "r²SCAN+rVV10": 1.4, "optB88-vdW": 1.27, "RPBE": 2.03, "range": "0.76 eV, 51% of their mean size (0.13 eV without RPBE)", "signs": "agree"}, "in_rev-vdW-DF2": {"bonded": "C to 1 Si and 1 Zr; O to 1 Zr", "bonds_to_the_slab_Å": {"C1–Si(s)": [1.82], "C1–Zr(s)": [2.38], "O3–Zr(s)": [2.42]}, "own_bonds_Å": {"C1–H2": 1.09, "C1–O3": 1.41, "O3–H4": 0.99}, "bader_charge_e": -0.99, "bader_charges_e": {"C1": -0.53, "H2": 0.07, "O3": -1.08, "H4": 0.55}, "work_function_eV": {"clean": 4.95, "with_it": 4.74}, "d_band_centre_of_the_bonded_atoms_when_clean_eV": 1.3, "largest_move_of_a_slab_atom_Å": 0.26, "wavenumbers_cm-1": "109 184 283 357 571 612 644 1025 1134 1279 3054 3290", "poses_and_their_eV_above_it_on_the_structures_mesh": [["C to 1 Si and 1 Zr; O to 1 Zr", 0.0], ["C to 1 Si and 1 Zr; O to 1 Zr", 0.08], ["C to 1 Si and 1 Zr; O to 1 Zr", 0.13], ["C to 1 Si and 2 Zr; O to 1 Zr", 0.24], ["C to 2 Si; O to 1 Zr", 0.31]], "structure_Å": "C1 0.00 0.00 0.77; H2 -0.58 -0.72 1.35; O3 -0.19 1.31 1.25; H4 0.61 1.87 1.08; Zr(s) -1.20 1.14 -0.94; Si(s) 1.16 -0.45 -0.55"}, "run_times": ["a search for a fragment's poses with the learned potential PET-MAD (58 atoms): 137 s on 16 vCPUs (AMD EPYC).", "relaxations with a learned potential, and not DFT (58 atoms): 16 s on one shared H100.", "rev-vdW-DF2 relaxation of a slab, 6 runs (54 to 58 atoms): 18 to 71 s each on 16 vCPUs (AMD EPYC, Intel Xeon).", "rev-vdW-DF2 single point on a slab, with a search for lower electronic states, 3 runs (54 to 58 atoms): 11 to 147 s each on 16 vCPUs (AMD EPYC).", "r²SCAN+rVV10 single point on a slab, with a search for lower electronic states, 2 runs (54 to 58 atoms): 105 to 139 s each on 16 vCPUs (Intel Xeon).", "optB88-vdW single point on a slab, with a search for lower electronic states, 2 runs (54 to 58 atoms): 28 to 50 s each on 16 vCPUs (AMD EPYC, Intel Xeon).", "RPBE single point on a slab, with a search for lower electronic states, 2 runs (54 to 58 atoms): 16 to 19 s each on 16 vCPUs (AMD EPYC).", "rev-vdW-DF2 force constants of an adsorbate by finite differences in the DFT code (58 atoms): 182 s on 16 vCPUs (AMD EPYC)."]}